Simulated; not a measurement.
{"formula": "Pt4AlSi3", "space_group": "Pm", "property": "surface energy and work function", "of": {"face": "(0 0 1)", "terminations": ["Si, with Pt at 0.70 Å beneath it as cut", "Si, with Pt at 0.60 Å beneath it as cut"]}, "method": {"name": "r²SCAN on a slab", "program": "dft", "known_error": "In our r²SCAN tests, work functions were 0.2 eV too low on average and up to 0.7 (37 faces of 16 crystals), and five elements' mean surface energies within 21% of measurement; compounds' are untested."}, "notes": ["The surface stress is rough: in our test on one face of a metal, it went from 0.8 to 1.9 N/m with the mesh and the thickness.", "The cut breaks 19.9 Pt–Si (2.39 to 2.57 Å) and 10.0 Pt–Pt (2.92 Å) bonds per nm², for the two new faces together.", "The slab's two sides differ, so its energy and stress are their means, and any pair of numbers is in the order of the terminations.", "The slab is bare and stoichiometric. A learned potential (PET-OMat) chose its cut and starting positions, from which r²SCAN relaxed it, with its middle held. A reconstruction may have been missed, and no other thickness was tried.", "The values leave out spin–orbit coupling."], "structure": {"cell": {"a": 5.579, "b": 3.603, "c": 6.026, "beta": 90.29}, "sites": [["Pt", "1a", 0, 0, 0], ["Pt", "1a", 0.4956, 0, 0.9005], ["Pt", "1b", -0.0022, 0.5, 0.3807], ["Pt", "1b", 0.4891, 0.5, 0.5045], ["Al", "1a", 0.8147, 0, 0.61], ["Si", "1a", 0.316, 0, 0.281], ["Si", "1b", 0.1676, 0.5, 0.7726], ["Si", "1b", 0.6761, 0.5, 0.1161]], "relaxed_in": "r²SCAN", "starting_structure": "a guess, made by putting other elements into another crystal's structure, and relaxing or resizing it with learned potentials", "slab": {"atoms": 48, "thickness_A": 18.1, "surface_cell": {"a": 5.58, "b": 7.21, "gamma": 90.0}}}, "values": {"mean_surface_energy_J_per_m2": 1.66, "work_function_eV": [4.64, 4.76], "mean_tensile_surface_stress_averaged_over_directions_N_per_m": 1.2, "outer_atoms_move_out_from_slab_middle_A": [{"Si": {"least": -0.3, "greatest": -0.1}}, {"Si": {"least": -0.35, "greatest": -0.09}}]}, "ground_state": {"method": "r²SCAN", "program": "dft", "energy_above_hull_meV_per_atom": 0, "magnetic_order": "none"}, "notes_on_the_results": {"notes": ["Relaxing forms new Si–Si bonds of 2.56 Å, and doubles the face's cell.", "Another cut of this face gives 1.77 J/m², as the mean of its two sides."]}, "run_times": {"this_property": ["The learned potential PET-OMat, first guess at the structure, which DFT may not use (8 atoms): 7 s on 4 vCPUs (AMD EPYC).", "The learned potential PET-OMat, screening and relaxations of candidate slabs, 3 runs (at most 112 atoms): from 55 s (1 face) to 4.1 min (15 faces) on 16 vCPUs (AMD EPYC), summing to 6.6 min.", "r²SCAN relaxation in a fixed cell, 5 runs (cell with vacuum): from 43 s (24 atoms, 60 k-points, 6 steps) to 3.0 min (48 atoms, 35 k-points, 7 steps) on 16 vCPUs (Intel Xeon), summing to 7.2 min.", "r²SCAN single point, 10 runs: from 21 s (8 atoms, 1,620 k-points) to 2.9 min (48 atoms, 80 k-points, cell with vacuum) on 16 vCPUs (Intel Xeon), summing to 14 min.", "Together these used 7.5 vCPU-hours.", "These runs were for 5 cuts of its faces together."]}}